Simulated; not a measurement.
{"fragment": "CHCHC", "formula": "C3H2", "face": "γ-TiAl(110)", "about": "Part of a network of reactions for the thermal atomic layer deposition of TiAl on itself. The slab was cut from the crystal at rev-vdW-DF2's lattice (a = 2.808, c = 4.064 Å), and is 8.4 Å thick, with its lowest 57% of atoms held and Al outermost. Its indices are those of the usual four-atom cell, whose a is √2 times that one. In rev-vdW-DF2 it had the lowest surface energy, by only 1 to 3%, of 8 endings of 5 low-index faces that aren't polar, each in its smallest cell, at chemical potentials midway between those of the film's equilibria with its two neighbouring solids. In rev-vdW-DF2's tests of this slab with Cl, CO and an adatom, a finer k-mesh than the energies' moved an energy of adsorption by up to 0.02 eV (1.3%), a wider cell (where the site was the same) by 0.02 eV (1.4%), and more held layers by 0.09 eV (6.0%), where the percentages are of those energies' mean size. The film is taken to be this form of the crystal, though it may grow in another, or be amorphous. The clean slab has no moment in rev-vdW-DF2, but r²SCAN+rVV10 has a magnetic state that is 5 meV an atom lower, which isn't used.", "method": "Plane-wave PAW DFT. rev-vdW-DF2 made the structures and vibrations, from starts that learned potentials proposed, and r²SCAN+rVV10, optB88-vdW and RPBE are single points on those structures. optB88-vdW is close kin to rev-vdW-DF2, so their agreement shows little, and RPBE has no dispersion, so it binds large fragments too weakly. A star marks what is adsorbed. Each fragment is alone in its cell on a clean face, where a film that grows is crowded and rough. Energies are electronic, with no zero-point energy unless they say so. The slab is Al48Ti36, with its lowest 48 atoms held, in a cell of 1.37 nm² by 25 Å, with a dipole correction. Its k-mesh is 2×2 shifted for structures and 3×3 for energies, which are extrapolated from a Gaussian smearing of 0.2 eV. Each energy had a search for lower electronic states. rev-vdW-DF2's also tested for a magnet, and the other methods have spin only where it found one. Free molecules and solids were relaxed in rev-vdW-DF2 too, in cells and meshes of their own, and each method has one cutoff for them and the slab. Atoms count as bonded within 1.22 times the sum of their covalent radii plus 0.1 Å, and hollows of different stacking aren't told apart. Wavenumbers are with the slab held still, so by the reduced mass the stretch of a bond to one of its atoms is too low, by up to about half where that atom is much the lighter.", "search": "The learned potential PET-MAD relaxed 112 starts, which were made by docking it at random sites. It then tried 64 changes to the lowest. Another learned potential relaxed 144 more starts. DFT relaxed 5 of the proposed structures.", "known_errors": ["Against 9 binding energies of H, O and small molecules on Ru, Rh and Ir, derived from measurements, the mean absolute error was 0.33 eV (29% of the mean size) in rev-vdW-DF2, 0.49 (43%) in r²SCAN+rVV10, 0.33 (29%) in optB88-vdW and 0.29 (25%) in RPBE. In rev-vdW-DF2, all of them were too strong. RPBE's error is mostly that of NH₃ and two alkanes, which it binds too weakly or not at all. In rev-vdW-DF2, 7 differences between them of over 0.2 eV (0.61 on average) were 25% off, and 100% had the right sign. So rev-vdW-DF2 missed our pass mark (0.2 eV and 25%, with differences under 50% off and 85% right in sign). Trends between faces are barely tested. No measured case had a halogen, a precursor or a large ligand, or was on Mo or a compound.", "A random 75 early fragments were searched again, about three times as hard and from another seed. In rev-vdW-DF2 that found a state over 0.1 eV lower (3% of a mean formation energy) in 6 of them, by at most 0.8 eV. The larger ones among them had had about 50 to 65 starts on PET-MAD, where later ones have 112."], "first_starts_that_became_something_else_on_PET-MAD": {"cyclo[CCHCH]*": 6, "CCHC* + H*": 2, "CHCC* + H*": 1}, "formation_energy_eV": {"reaction": "3 CH4(g) → CHCHC* + 5 H2(g)", "rev-vdW-DF2": 3.22, "r²SCAN+rVV10": 3.63, "optB88-vdW": 3.22, "RPBE": 4.37, "range": "1.15 eV, 32% of their mean size (0.41 eV without RPBE)", "signs": "agree"}, "in_rev-vdW-DF2": {"bonded": "C to 2 Al and 2 Ti (×2); C to 1 Al and 1 Ti", "bonds_to_the_slab_Å": {"C1–Ti(s)": [2.07, 2.18], "C1–Al(s)": [2.1, 2.18], "C2–Ti(s)": [2.4], "C2–Al(s)": [2.47], "C4–Al(s)": [2.06, 2.41], "C4–Ti(s)": [2.32, 2.59]}, "own_bonds_Å": {"C1–C2": 1.43, "C2–H3": 1.11, "C2–C4": 1.47, "C4–H5": 1.1}, "bader_charge_e": -3.01, "bader_charges_e": {"C1": -1.58, "C2": -0.28, "H3": 0.01, "C4": -1.19, "H5": 0.03}, "work_function_eV": {"clean": 4.29, "with_it": 4.08}, "d_band_centre_of_the_bonded_atoms_when_clean_eV": 1.13, "largest_move_of_a_slab_atom_Å": 0.16, "wavenumbers_cm-1": "204 271 326 350 404 470 606 673 740 954 1064 1175 1278 2819 2958", "poses_and_their_eV_above_it_on_the_structures_mesh": [["C to 2 Al and 2 Ti (×2); C to 1 Al and 1 Ti", 0.0], ["C to 2 Al and 2 Ti; C to 1 Ti; C to 2 Al and 1 Ti", 0.11], ["C to 2 Al and 2 Ti; C to 1 Al; C to 2 Al", 0.13], ["C to 2 Al and 2 Ti (×2); C to 1 Al and 1 Ti", 0.62]], "structure_Å": "C1 0.00 0.00 0.29; C2 0.34 1.18 1.03; H3 1.05 1.11 1.88; C4 -0.12 2.53 0.67; H5 0.15 3.29 1.42; Ti(s) 0.03 -1.43 -1.20; Ti(s) 0.13 1.43 -1.35; Al(s) -2.08 -0.09 0.06; Al(s) 2.16 -0.16 0.02; Ti(s) 0.06 4.16 -1.33; Al(s) -2.09 2.76 0.11; Al(s) 2.18 2.80 0.00"}, "run_times": ["a search for a fragment's poses with the learned potential PET-MAD (89 atoms): 527 s on 16 vCPUs (AMD EPYC).", "relaxations with a learned potential, and not DFT (89 atoms): 16 s on one shared H100.", "rev-vdW-DF2 relaxation of a slab, 6 runs (84 to 89 atoms): 24 to 451 s each on 16 vCPUs (AMD EPYC, Intel Xeon).", "rev-vdW-DF2 single point on a slab, with a search for lower electronic states, 3 runs (84 to 89 atoms): 22 to 383 s each on 16 vCPUs (AMD EPYC, Intel Xeon).", "r²SCAN+rVV10 single point on a slab, with a search for lower electronic states, 2 runs (84 to 89 atoms): 85 to 123 s each on 16 vCPUs (AMD EPYC).", "optB88-vdW single point on a slab, with a search for lower electronic states, 2 runs (84 to 89 atoms): 35 to 46 s each on 16 vCPUs (AMD EPYC).", "RPBE single point on a slab, with a search for lower electronic states, 2 runs (84 to 89 atoms): 26 to 32 s each on 16 vCPUs (AMD EPYC).", "rev-vdW-DF2 force constants of an adsorbate by finite differences in the DFT code (89 atoms): 325 s on 16 vCPUs (AMD EPYC)."]}